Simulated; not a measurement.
{"formula": "Rb2Fe(SO4)2·6H2O", "space_group": "P2_1/c", "property": "orbital make-up of the electronic states", "method": {"name": "r²SCAN+U (U = 2.5 eV on Fe), with Löwdin's projections of the states", "program": "our DFT code", "known_error": "In our tests on eleven compounds of Cr to Ni, VASP's U, which acts on other orbitals than our DFT code's, gave the d states 1 to 9 points more of the valence edge, in one made the lowest empty state another band's, and moved the d states' centre up by up to 0.4 eV and the anion's p down by up to 0.6 in the five where those were compared, while another choice of orbitals often changes a share by 10 to 60% of itself."}, "notes": ["Our DFT code projects the states on free atoms' orbitals, made orthogonal by Löwdin's method, and our own script averages over energy, so counts and shares are approximate.", "A shell's centre is the mean energy of the middle 80% of its filled states, over all its element's atoms, and its marks are the means around their 10% and 90% points. Its count includes its share of the bonds, so a formally empty shell has one too.", "Energies are from the valence-band top, and states are counted down to −12 eV, or −17 for Rb 4p. A shell may have gaps between its marks, so its centre is a mean and needn't be a level. Weight in a distant band can pull a mark far out, and the centre too.", "The U lowers the filled states of the shell that it acts on and raises the empty ones, so these figures depend on its size.", "The shares of the highest filled and the lowest empty state are means over any states that are degenerate with them. Those within 0.3 eV can differ, since a flatter band nearby can outweigh that state.", "The rest of the states lies in shells that aren't named, such as most elements' outer s, or in no orbital, as between the atoms. At the lowest empty state it is so large that the named shells are a poor description. Most metals' empty p shells aren't projected on, so their neighbours' counts and shares take in part of that weight.", "These states are calculated without spin–orbit coupling, which would split Rb 4p.", "The remaining notes are on the crystal's structure and ground state.", "In our tests on oxides, the gap in r²SCAN with a U missed measured ones by 0.5 eV on average, and was about as often too wide as too narrow.", "r²SCAN+U can choose the wrong magnetic order, or give one to a crystal that really has none."], "caution": "Some of these results are doubtful; see the notes after them.", "structure": {"cell": {"a": 6.276, "b": 12.413, "c": 9.172, "beta": 105.29}, "sites": [["Rb", "4e", 0.3458, 0.1507, 0.63], ["Fe", "2a", 0, 0, 0], ["H", "4e", 0.0135, 0.6891, 0.6529], ["H", "4e", 0.0786, 0.5996, 0.7778], ["H", "4e", 0.0952, 0.1282, 0.2485], ["H", "4e", 0.3233, 0.097, 0.2166], ["H", "4e", 0.3249, 0.6449, 0.5273], ["H", "4e", 0.3375, 0.5631, 0.3999], ["S", "4e", 0.2712, 0.6377, 0.097], ["O", "4e", 0.0164, 0.1142, 0.8242], ["O", "4e", 0.0576, 0.6749, 0.1208], ["O", "4e", 0.17, 0.1182, 0.1685], ["O", "4e", 0.2332, 0.5726, 0.9577], ["O", "4e", 0.2985, 0.5689, 0.4967], ["O", "4e", 0.3905, 0.57, 0.2271], ["O", "4e", 0.4118, 0.7322, 0.0877]], "relaxed_in": "r²SCAN+U (U = 2.5 eV on Fe)", "starting_structure": "a measured one from the Crystallography Open Database"}, "values": {"filled_shells": {"Rb 4p": {"electrons_per_atom": 6.0, "centre_eV": -10.2, "lower_mark_eV": -10.4, "upper_mark_eV": -9.9}, "Fe 3d": {"electrons_per_atom": 6.2, "centre_eV": -3.08, "lower_mark_eV": -6.1, "upper_mark_eV": -0.2}, "H 1s": {"electrons_per_atom": 0.4, "centre_eV": -8.84, "lower_mark_eV": -10.1, "upper_mark_eV": -6.1}, "S 3p": {"electrons_per_atom": 1.2, "centre_eV": -7.56, "lower_mark_eV": -9.0, "upper_mark_eV": -5.7}, "O 2p": {"electrons_per_atom": 5.0, "centre_eV": -4.95, "lower_mark_eV": -9.0, "upper_mark_eV": -2.2}}, "shares_within_0.3_eV_of_the_valence_band_top_percent": {"Fe 3d": 95, "O 2p": 3, "the rest": 1}, "shares_within_0.3_eV_of_the_conduction_band_bottom_percent": {"Fe 3d": 93, "O 2p": 2, "H 1s": 1, "the rest": 4}, "shares_of_the_highest_filled_state_percent": {"Fe 3d": 95, "O 2p": 3, "the rest": 1}, "shares_of_the_lowest_empty_state_percent": {"Fe 3d": 52, "H 1s": 6, "O 2p": 1, "the rest": 41}, "other_spins_edge_below_the_valence_band_top_eV": 1.41, "other_spins_edge_above_the_conduction_band_bottom_eV": 0.02, "top_and_bottom_have_opposite_spins": false}, "ground_state": {"method": "r²SCAN+U", "program": "our DFT code", "energy_above_hull_meV_per_atom": 0, "magnetic_order": "ferromagnetic", "kind_of_order_is_decided_in_this_method": false}, "notes_on_the_results": {"notes": ["What a shell has below the lowest energy that is counted, as in the 2s bands of N, O and F, is left out, so its count can be short. That limit may run through a band here, so the marks and centres of H 1s may depend on it.", "The highest energy at which Rb 4p holds most of the states is −9.99 eV, and the next band begins 0.40 eV above that.", "The remaining notes are on the crystal's structure and ground state.", "The magnetic order is undecided, since the lowest states are too close to rank with confidence.", "The electrons with a U may settle in several states, and this is the lowest that a search found in this cell."]}, "run_times": {"this_property": ["Our DFT code, r²SCAN+U single point with density of states (62 atoms, 36 k-points, 315-point k-mesh for the density of states, spin-polarised): 5.2 min on 16 vCPUs (AMD EPYC)."]}}